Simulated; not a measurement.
{"formula": "ZrTiO4", "space_group": "C2/m", "property": "refractive index and optical absorption", "method": {"name": "r²SCAN by independent particles, moved to HSE06's gap, without excitons, local fields, phonons or spin–orbit coupling", "program": "dft", "known_error": "In our tests on 54 crystals with direct gaps over 1.2 eV, it missed the refractive index measured below the gap by 3% on average, while Abbe numbers were about a quarter too high, and absorption near the edge was often only half the measured."}, "notes": ["The onsets share the error of HSE06's gap. In our tests on 35 oxides of early transition metals to which it gave over 4 eV, HSE06's gap was always wider than the measured one, mostly an edge of absorption, by 1.0 eV on average.", "Coordinates of k are in the reciprocal axes of the conventional cell.", "The remaining notes are on the crystal's structure and ground state.", "In a wide-gap oxide of Ti, V, Nb, Ta, Mo or W, the gap in r²SCAN is typically 0 to 15% below the measured edge of absorption, by our tests."], "values": {"refractive_index_at_long_wavelengths": 2.07, "electronic_permittivity": 4.29, "refractive_index_at_589_nm": 2.13, "refractive_index_at_589_nm_by_polarisation": {"at 29° from a": 2.08, "along b": 2.13, "at 46° from c": 2.18}, "birefringence_at_long_wavelengths": 0.088, "birefringence_at_589_nm": 0.098, "abbe_number": 27, "onset_of_direct_absorption_at_1_per_μm_eV": 5.02, "onset_above_band_gap_eV": 0.28, "onset_of_direct_absorption_at_10_per_μm_eV": 5.11, "direct_absorption_at_589_nm_per_μm": 0, "efficiency_of_an_ideal_solar_cell_0.5_μm_thick_by_direct_absorption_percent": 0.0}, "measured": ["Measured on ZrTiO4 (Pbcn): refractive index 2.2 (film, at 500 nm)."], "structure": {"cell": {"a": 12.681, "b": 3.86, "c": 6.814, "beta": 106.54}, "sites": [["Zr", "4i", 0.1959, 0, 0.2757], ["Ti", "4i", 0.0961, 0, 0.7012], ["O", "4i", 0.0551, 0, 0.3692], ["O", "4i", 0.1338, 0, 0.9795], ["O", "4i", 0.2554, 0, 0.6459], ["O", "4i", 0.369, 0, 0.3059]], "relaxed_in": "r²SCAN", "starting_structure": "a calculated one from the Alexandria database"}, "ground_state": {"method": "r²SCAN", "program": "dft", "energy_above_hull_meV_per_atom": 72, "magnetic_order": "none"}, "notes_on_the_results": {"notes": ["Every transition is moved up by 1.22 eV, which makes the least direct gap 5.02 eV, as in HSE06. The band gap in HSE06 is 4.74 eV, and without phonons nothing is absorbed between the two.", "The transition across r²SCAN's least direct gap, at a point near k = (0.05, 0.26, 0.49), is weak: its Kane energy 2|p|²/m is 0.09 eV, as a mean over polarisations. The first transition at that point whose mean Kane energy is 1 eV or more lies 2.53 eV higher. But absorption is strong just above that gap, so the transition across the least direct gap doesn't describe the edge.", "The polarisations' onsets lie close together: their spread, from where one reaches 1 per μm to where all do, is 0.07 eV.", "Up to 12 eV, the mean ε₂, smoothed by 0.1 eV, has peaks of 6.1 at 6.2 eV, 5.2 at 7.8 eV and 6.2 at 9.2 eV.", "The remaining notes are on the crystal's structure and ground state.", "Another structure of this formula, one from Alexandria in space group P2/c, lies 67 meV per atom below the crystal."]}, "run_times": {"this_property": ["HSE06 single point with band energies (12 atoms, 36 k-points, bands at 7 k-points): 14 s on 16 vCPUs (AMD EPYC).", "r²SCAN single point with independent-particle optics, 2 runs (12 atoms, 108 k-points): 17 s (1 k-point for the optics, 41 empty bands) and 8.2 min (56 empty bands, k·p interpolation between the k-points) on 4 vCPUs.", "Together these used 38 vCPU-minutes."]}}